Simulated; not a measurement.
{"formula": "C6H16MgO8", "space_group": "P2_1/c", "property": "orbital make-up of the electronic states", "method": {"name": "r²SCAN+rVV10, with Löwdin's projections of the states", "program": "our DFT code", "known_error": "In our tests on 61 crystals, our DFT code and VASP agreed within 0.05 eV on a centre and 1 point on a share nine times in ten, but another choice of orbitals often changes a share by 10 to 60% of itself, and typically moves a centre by 0.1 eV, or by 0.3 for an early metal's d and 0.7 for a metal's p."}, "notes": ["Our DFT code projects the states on free atoms' orbitals, made orthogonal by Löwdin's method, and our own script averages over energy, so counts and shares are approximate.", "A shell's centre is the mean energy of the middle 80% of its filled states, over all its element's atoms, and its marks are the means around their 10% and 90% points. Its count includes its share of the bonds, so a formally empty shell has one too.", "What a shell has below the lowest energy that is counted, as in the 2s bands of N, O and F, is left out, so its count can be short.", "Energies are from the valence-band top, and states are counted down to −12 eV. A shell may have gaps between its marks, so its centre is a mean and needn't be a level. Weight in a distant band can pull a mark far out, and the centre too.", "The shares of the highest filled and the lowest empty state are means over any states that are degenerate with them. Those within 0.3 eV can differ, since a flatter band nearby can outweigh that state.", "The rest of the states lies in shells that aren't named, such as most elements' outer s, or in no orbital, as between the atoms. Most metals' empty p shells aren't projected on, so their neighbours' counts and shares take in part of that weight.", "The remaining notes are on the crystal's structure and ground state.", "The gap in r²SCAN+rVV10 is typically 20 to 30% too narrow, by our tests."], "values": {"filled_shells": {"H 1s": {"electrons_per_atom": 0.5, "centre_eV": -4.79, "lower_mark_eV": -8.3, "upper_mark_eV": -1.3}, "C 2p": {"electrons_per_atom": 2.7, "centre_eV": -3.82, "lower_mark_eV": -7.5, "upper_mark_eV": -1.1}, "O 2p": {"electrons_per_atom": 4.9, "centre_eV": -3.02, "lower_mark_eV": -7.2, "upper_mark_eV": -0.3}}, "shares_within_0.3_eV_of_the_valence_band_top_percent": {"O 2p": 83, "C 2p": 12, "H 1s": 3, "the rest": 2}, "shares_within_0.3_eV_of_the_conduction_band_bottom_percent": {"C 2p": 50, "O 2p": 31, "H 1s": 9, "the rest": 10}, "shares_of_the_highest_filled_state_percent": {"O 2p": 66, "C 2p": 26, "H 1s": 4, "the rest": 4}, "shares_of_the_lowest_empty_state_percent": {"C 2p": 51, "O 2p": 32, "H 1s": 8, "the rest": 8}}, "structure": {"cell": {"a": 4.682, "b": 9.566, "c": 11.75, "beta": 99.72}, "sites": [["Mg", "2a", 0, 0, 0], ["H", "4e", 0.1261, 0.1967, 0.8785], ["H", "4e", 0.1859, 0.6922, 0.3532], ["H", "4e", 0.2213, 0.0558, 0.4281], ["H", "4e", 0.2735, 0.6168, 0.9769], ["H", "4e", 0.3336, 0.1517, 0.6363], ["H", "4e", 0.4135, 0.1794, 0.9752], ["H", "4e", 0.345, 0.5254, 0.1771], ["H", "4e", 0.4052, 0.5649, 0.3743], ["C", "4e", 0.2971, 0.5957, 0.7402], ["C", "4e", 0.3863, 0.5253, 0.9502], ["C", "4e", 0.4779, 0.0615, 0.6557], ["O", "4e", 0.11, 0.6883, 0.7484], ["O", "4e", 0.203, 0.1802, 0.9613], ["O", "4e", 0.2585, 0.617, 0.4088], ["O", "4e", 0.3035, 0.5279, 0.6475]], "relaxed_in": "r²SCAN+rVV10", "starting_structure": "a measured one from the Crystallography Open Database"}, "ground_state": {"method": "r²SCAN+rVV10", "program": "our DFT code", "energy_above_hull_meV_per_atom": 50, "magnetic_order": "none"}, "notes_on_the_results": {"notes": ["The remaining notes are on the crystal's structure and ground state.", "Its volume ends 6% smaller than in the measured structure from which it began. The calculation leaves out thermal and zero-point expansion."]}, "run_times": {"this_property": ["Our DFT code, r²SCAN+rVV10 single point with density of states (62 atoms, 54 k-points, 360-point k-mesh for the density of states): 76 s on 16 vCPUs (AMD EPYC)."]}}